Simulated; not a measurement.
{"formula": "LaAlO3", "space_group": "R-3c", "property": "point defect", "of": {"defect": "La on Al's site"}, "method": {"name": "r²SCAN supercell at one k-point, searched from several starting structures in PBEsol, corrected for its size, and set against HSE06's band edges, with the energies of the states that are stable or nearly so from a larger supercell of 200 atoms", "program": "VASP 6.6.1, with our DFT code for the band edges and the permittivity, and pydefect 0.10.1 for the correction", "known_error": "This sort of defect wasn't checked systematically, but donors' levels deeper than 0.1 eV were 0.4 eV from measured ones on average, and anion vacancies' 0.6 eV, and localised holes were up to 0.8 eV too deep; formation energies were 0.5 eV off for Schottky and Frenkel pairs, nearly all in halides, and a like calculation of neutral oxygen vacancies was 0.8 eV off; those tests had no larger supercell."}, "notes": ["Charges from +2 to −2 were calculated, in a supercell of 80 atoms whose images lie 10.7 Å apart. There, at one mean-value k-point, away from Γ, VASP relaxed 21 defect structures with PBEsol, and then, with r²SCAN, the best at each charge that the defect held. A relaxation stops, often at its first step in the second functional, once it is predicted to gain under 4 meV more in the first or 8 meV in the second, and that gain is counted. One that runs out of steps may have up to 50 meV left. The size correction (after Kumagai and Oba) uses a static permittivity of 26 to 29 by axis.", "The remaining notes are on the crystal's structure and ground state.", "The gap in r²SCAN is typically 20 to 30% too narrow, by our tests."], "caution": "Some of these results are doubtful; see the notes after them.", "values": {"host_band_gap_eV": 5.31, "stable_charges": null, "transition_levels": [{"charges": "+2/+1", "above_valence_band_eV": null, "below_conduction_band_eV": null}, {"charges": "+1/0", "above_valence_band_eV": null, "below_conduction_band_eV": null}], "formation_energy_with_fermi_level_at_valence_band_top_eV": {"+2": 3.59, "+1": null, "0": 5.56}, "formation_energy_with_fermi_level_in_mid_gap_eV": 5.56, "growth_for_these_energies": {"favours_the_defect": "most", "chemical_potentials_from_elements_at_0_K_eV": {"La": -0.76, "Al": -0.43}, "in_equilibrium_with": ["solid La₂O₃ from the Materials Project"]}, "opposite_growth": {"chemical_potentials_from_elements_at_0_K_eV": {"La": -1.64, "Al": -0.1}, "in_equilibrium_with": ["solid Al₂O₃ from the Materials Project"], "adds_to_formation_energy_eV": 1.21}, "unpaired_electrons": {"+2": 0, "+1": 1, "0": 0}}, "structure": {"cell": {"a": 5.368, "c": 13.11}, "sites": [["La", "6a", 0, 0, 0.25], ["Al", "6b", 0, 0, 0], ["O", "18e", 0.4704, 0, 0.25]], "relaxed_in": "r²SCAN", "starting_structure": "a measured one from the Crystallography Open Database"}, "ground_state": {"method": "r²SCAN", "program": "our DFT code", "energy_above_hull_meV_per_atom": 0, "magnetic_order": "none"}, "notes_on_the_results": {"notes": ["Aligned by the mean electrostatic potential, HSE06's valence-band top lies 0.78 eV below r²SCAN's, and its conduction-band bottom 0.15 eV above r²SCAN's, whose gap is 4.38 eV with the supercell's settings. Unless it is said below, a deep level stays put while those edges move, so its depth changes by that edge's shift.", "With r²SCAN, VASP also relaxed the states that are stable or nearly so in a larger supercell, of 200 atoms whose images lie 14.2 Å apart, and corrected them likewise. That changed their energies by −0.03 eV at +2, −0.14 eV at +1 and −0.21 eV at 0. The results include those changes, while the structures, the relaxation that follows a capture and the energy of any state that wasn't run there are the first cell's. Counting from the valence-band top, the first cell alone gave (+2/+1) unsettled at 0.93 eV; (+1/0) at 1.22 eV. Not all of that is settled. A still larger cell might move the formation energy by up to as much again, either way.", "Not every state passed its checks in the larger supercell: at a charge of +1, not every run there finished and came to rest (in the form with the hole trapped). So that cell gives no settled energy at a charge of +1. Any figure for a trapped hole that failed has the first cell's binding, and is only rough. That leaves the list of stable charges and the levels (+2/+1) and (+1/0) unsettled.", "The level (+2/+1) isn't settled, since if the localised hole comes out too deep, it comes out too near the valence band. The crossing (+2/0) doesn't depend on that, and lies 0.99 eV above the valence-band top. At the level (+1/0) the hole is localised on a pair of O that were 2.54 Å apart. Its energy is taken from the orbital that it empties, in the distorted cell with that orbital filled, since r²SCAN would spread it out, and moves with the valence-band top from r²SCAN to HSE06.", "At a charge of 0, it has 6 O at 2.20 Å, where Al had 6 O at 1.90 Å. At a charge of +2, it has 6 O at 2.18 to 2.43 Å, where Al had 6 O at 1.90 Å, and lies 0.5 Å off the site, and one O atom has moved 1.2 Å away from the defect's site, and two O have formed a bond of 1.49 Å. At a charge of +1 the defect has the localised hole. It is shared by two O, which close from 2.54 to 2.12 Å and hold 42% and 32% of its orbital.", "The following capture's numbers are only for information, and aren't settled, since the energy of one of its two charges isn't. At a charge of +1 the defect can capture an electron from the conduction-band bottom, which frees 4.09 eV. The atoms then move, by 5.4 amu^½ Å in mass-weighted distance, and give 1.54 eV to phonons, so the emission peaks at 2.55 eV. Of that relaxation, 0.41 eV is the correction for the cell's size, mostly for the ions' polarisation beyond it. The motion and its forces are only those within the cell. By the forces that set off that motion, the phonons' mean energy is 64 meV, and so the Huang–Rhys factor is 24. That makes the band 0.74 eV wide at half its height in the cold, and 0.80 eV at 300 K. The two states' parabolas cross 1.1 eV up, which is the classical barrier to capture without light. Any error in HSE06's gap passes into these energies. Stiff modes rule the phonons' mean energy, and far softer ones the atoms' motion, so that Huang–Rhys factor can't be trusted. In our tests in GaN, this method's emission peaks were 0.15 to 0.9 eV too low.", "Where La has a partly filled d or f shell, its levels are less sure, since r²SCAN misplaces such a shell. Much of the conduction-band bottom lies on La, whose 4f levels r²SCAN misplaces, so the defect's levels are less sure than usual.", "By this method a hole also traps itself in the perfect crystal, by 0.33 eV, so no more than the rest of its depth binds it to the defect.", "These numbers aren't settled, and are only for information. The charges that came out stable are +2, +1 and 0. With the Fermi level at the valence-band top, the formation energy came out at 4.34 eV at a charge of +1. A localised carrier's energy is from an orbital of the distorted cell without it, and moves with its band edge from r²SCAN to HSE06. Counted from the valence-band top, the runs put the level (+2/+1) at 0.75 eV and the level (+1/0) at 1.22 eV.", "O₂ is taken as no richer than at 1000 K and 1 bar, and all else is at 0 K. The supercell's shape and volume were held, and the strain around this La reaches its images, so the formation energies may be too high or too low.", "By this method, but for the move of the valence-band top to HSE06's, the last hole at a charge of +2 is bound hardly more deeply, if at all, than one that traps itself in the perfect crystal, which gains 0.33 eV with its self-interaction avoided. So it may belong or pass to the host, and that charge may not be stable. An electron that might trap itself beside it wasn't sought. This La has no valence electron left to give once the defect's charge is 0, so at +2 the further holes are on the host's atoms. Only the nearest neighbours are listed, so longer bonds may be left out. HSE06 often makes so wide a gap too narrow, by a few tenths of an eV or, in the widest, by over 2 eV, so levels may lie further from one edge or both than is given, and one just inside the true gap may be missed. The edges' error also passes into the formation energies of charged states, and of those with a shallow or localised carrier."]}, "run_times": {"this_property": ["Our DFT code, r²SCAN single point (10 atoms, 108 k-points): 4 s on 4 vCPUs (AMD EPYC).", "Our DFT code, HSE06 single point with band energies (10 atoms, 4×4×4 k-mesh, bands at 1 k-point): 13 s on 16 vCPUs (AMD EPYC).", "Our DFT code, r²SCAN single point with band energies (10 atoms, 6×6×6 k-mesh, bands at 4 k-points): 5 s on 4 vCPUs (AMD EPYC).", "Our DFT code, r²SCAN DFPT Γ-point phonons, permittivity and Born charges with their ground state (10 atoms, 108 k-points, further k-points of its own for the field's response): 20 s on 16 vCPUs (Intel Xeon).", "pydefect, finite-size charge corrections, 26 runs: 2 to 5 s each on 4 vCPUs, summing to 77 s.", "Its runs, timed or not, include those on the perfect crystal, and any on an element, but not those behind its hull of competing phases."]}}